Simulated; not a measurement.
{"step": "chain-C6* → CCCC* + C2*", "abbreviations": {"chain-C6": "a chain of bare carbon atoms, C6"}, "face": "CsCl-type RuSi(110)", "about": "Part of a survey of atoms and small clusters of C, B, Si and P, some with N or O, which a precursor or co-reactant might leave in the thermal atomic layer deposition of RuSi on itself. The slab was cut from the crystal at rev-vdW-DF2's lattice (a = 2.931 Å), and is 6.3 Å thick, with its lowest 50% of atoms held and Ru and Si outermost. In rev-vdW-DF2 it had the lowest surface energy of 8 endings of 5 low-index faces that aren't polar, each in its smallest cell, at chemical potentials midway between those of the film's equilibria with its two neighbouring solids. In rev-vdW-DF2's tests of this slab with Cl, CO and an adatom, a finer k-mesh than the energies' moved an energy of adsorption by up to 0.03 eV (1.5%), a wider cell (where the site was the same) by 0.02 eV (1.1%), and more held layers by 0.04 eV (2.2%), where the percentages are of those energies' mean size. The film is taken to be this form of the crystal, though it may grow in another, or be amorphous.", "method": "Plane-wave PAW DFT in our DFT code. rev-vdW-DF2 made the structures and vibrations, from starts that learned potentials proposed, and r²SCAN+rVV10, optB88-vdW and RPBE are single points on those structures. optB88-vdW is close kin to rev-vdW-DF2, so their agreement shows little, and RPBE has no dispersion, so it binds large fragments too weakly. A star marks what is adsorbed. Each fragment is alone in its cell on a clean face, where a film that grows is crowded and rough. Energies are electronic, with no zero-point energy unless they say so. The slab is Ru32Si32, with its lowest 32 atoms held, in a cell of 0.97 nm² by 22.5 Å, with a dipole correction. Its k-mesh is 2×2 shifted for structures and 3×3 for energies, which are extrapolated from a Gaussian smearing of 0.2 eV. Each energy had a search for lower electronic states. rev-vdW-DF2's also tested for a magnet, and the other methods have spin only where it found one. Wavenumbers are with the slab held still, so by the reduced mass the stretch of a bond to one of its atoms is too low, by up to about half where that atom is much the lighter. Reactants and products are each at their lowest found, and apart, from runs that aren't among those timed here. Atoms count as bonded within 1.22 times the sum of their covalent radii plus 0.1 Å, and hollows of different stacking aren't told apart.", "search": "The learned potential PET-MAD began 18 scans and 40 guesses with the bonds half made, and refined the lowest, which it also tried at 24 other places. Another learned potential climbed from 32 copies of the lowest tops. DFT tried 3 of the lowest paths, and a lower one may exist. Moves between sites and conformers are taken to be faster than the step. One calculator jumped between all these structures, which is the likely cause of any warning on its trajectory's energy.", "known_errors": ["Against 15 barriers of small molecules on Ru, Rh, Ir and NiAl, derived from measurements (three are those of functionals that match molecular beams, one of them RPBE), the mean absolute error was 0.41 eV (46% of the mean size) in rev-vdW-DF2, 0.50 (55%) in r²SCAN+rVV10, 0.35 (39%) in optB88-vdW and 0.16 (18%) in RPBE. On average rev-vdW-DF2 put the 7 from the gas 0.56 eV (77%) too low, the 5 splittings on the surface 0.29 eV (31%) too low and the 3 recombinations 0.28 eV (22%) too high. In rev-vdW-DF2, 29 differences between them of over 0.2 eV (0.87 on average) were 58% off, and 86% had the right sign. So rev-vdW-DF2 missed our pass mark (0.2 eV and 25%, with differences under 50% off and 85% right in sign). RPBE met it. Trends between faces are barely tested. No measured case had a halogen, a precursor or a large ligand, or was on Mo or a silicide.", "No measured case had B, Si, P, a bare cluster or a C–C scission, and the error in an energy of formation grows with each atom.", "A random 162 steps were searched again on PET-MAD alone, about three times as hard and from another seed. In rev-vdW-DF2 its top was over 0.1 eV lower (about 14% of a typical barrier) in 24, and that much higher in 11. Only 10 of the lower ones were converged saddles that lead to the products, and those were at most 0.5 eV lower.", "As a test of the program alone, VASP made r²SCAN+rVV10 single points on the same structures for 1099 steps of smaller fragments without spin. Its barriers differed from our DFT code's by a mean 0.004 eV (0.6% of their mean size), and by at most 0.03."], "outcome": "The top is a saddle that was converged on DFT's forces, with a negative curvature along its mode. DFT relaxations from its two sides gave the structures before and after it. Those could stop at 0.05 eV/Å, so either may be a shelf and no true minimum.", "top_above_the_reactants_eV": {"rev-vdW-DF2": 1.93, "r²SCAN+rVV10": 1.87, "optB88-vdW": 1.8, "RPBE": 2.16, "range": "0.36 eV, 19% of their mean size (0.13 eV without RPBE)"}, "reaction_energy_eV": {"rev-vdW-DF2": 0.89, "r²SCAN+rVV10": 0.88, "optB88-vdW": 0.73, "RPBE": 0.99, "range": "0.26 eV, 30% of their mean size (0.16 eV without RPBE)", "signs": "agree"}, "rates": {"about": "By transition-state theory, at kT/h over the highest in free energy of the top and the two sides, with no tunnelling, diffusion or count of equivalent paths. Where two fragments meet, a constant is per site, and is to be multiplied by both coverages. The adsorbate's atoms vibrate harmonically on a rigid slab, with imaginary modes and those under 50 cm⁻¹ raised to that, which understates the entropy of what is loosely bound.", "°C": [200, 300, 400], "forward": {"rev-vdW-DF2_zero_point_change_to_the_top_eV": -0.05, "rev-vdW-DF2_prefactor_over_the_top_at_300_°C_per_s": "2.7e+12", "log10_rate_constant_per_s": {"rev-vdW-DF2": [-7.6, -4.1, -1.7], "r²SCAN+rVV10": [-6.9, -3.6, -1.2], "optB88-vdW": [-6.2, -3.0, -0.7], "RPBE": [-10.1, -6.2, -3.4], "range": [3.9, 3.2, 2.7], "range_without_RPBE": [1.4, 1.1, 1.0]}}, "backward": {"rev-vdW-DF2_zero_point_change_to_the_top_eV": -0.03, "rev-vdW-DF2_prefactor_over_the_top_at_300_°C_per_s": "9.6e+12", "log10_rate_constant_per_s": {"rev-vdW-DF2": [2.2, 4.1, 5.5], "r²SCAN+rVV10": [2.8, 4.6, 5.9], "optB88-vdW": [1.9, 3.9, 5.3], "RPBE": [0.8, 3.0, 4.5], "range": [2.0, 1.6, 1.4], "range_without_RPBE": [0.9, 0.7, 0.6]}}}, "in_rev-vdW-DF2": {"apart": {"chain-C6*": "C to 2 Ru and 1 Si (×2); C to 1 Ru (×2)", "C2*": "C to 2 Ru and 1 Si (×2)", "CCCC*": "C to 2 Ru and 1 Si (×2); C to 1 Ru (×2)"}, "along_the_path": {"before": {"eV_against_the_top_on_the_structures_mesh": -0.92, "parting_C2–C3_Å": 1.45, "bonded": "C to 2 Ru; C to 1 Ru and 1 Si (×2); C to 1 Ru (×2); C to 2 Ru and 1 Si"}, "top": {"eV_against_the_top_on_the_structures_mesh": 0.0, "parting_C2–C3_Å": 2.19, "bonded": "C to 2 Ru; C to 1 Ru and 1 Si; C to 2 Ru and 1 Si (×2); C to 1 Ru (×2)"}, "after": {"eV_against_the_top_on_the_structures_mesh": -0.14, "parting_C2–C3_Å": 3.51, "bonded": "C to 2 Ru; C to 1 Si; C to 2 Ru and 1 Si (×2); C to 1 Ru (×2)"}}, "at_the_top": {"bonds_to_the_slab_Å": {"C1–Ru(s)": [1.94, 2.21], "C2–Si(s)": [1.87], "C2–Ru(s)": [2.46], "C3–Si(s)": [1.86], "C3–Ru(s)": [2.08, 2.3], "C4–Ru(s)": [2.29], "C5–Ru(s)": [2.21], "C6–Si(s)": [1.89], "C6–Ru(s)": [2.03, 2.43]}, "own_bonds_Å": {"C1–C2": 1.31, "C3–C4": 1.39, "C4–C5": 1.3, "C5–C6": 1.35}, "bader_charge_e": -3.1, "bader_charges_e": {"C1": -0.43, "C2": -0.74, "C3": -0.81, "C4": -0.02, "C5": -0.31, "C6": -0.79}, "work_function_eV": {"clean": 5.14, "with_it": 5.18}, "d_band_centre_of_the_bonded_atoms_when_clean_eV": -1.33, "largest_move_of_a_slab_atom_Å": 1.58, "wavenumbers_cm-1": "221i 226 263 293 300 336 348 402 434 442 462 523 551 602 1039 1300 1536 1699", "structure_Å": "C1 0.00 0.00 1.22; C2 -1.12 -0.35 1.81; C3 -2.01 -2.24 1.16; C4 -2.24 -3.27 2.07; C5 -3.10 -4.23 1.91; C6 -3.92 -5.05 1.22; Ru(s) -0.33 -1.81 0.00; Ru(s) 1.27 0.56 -0.13; Si(s) -2.28 1.00 1.24; Si(s) -3.27 -1.55 -0.04; Ru(s) -1.99 -4.21 -0.01; Si(s) -4.99 -4.08 0.01; Ru(s) -3.80 -6.59 -0.09"}}, "notes_on_the_results": {"doubts": ["CCCC* moves an atom of the slab by 1.09 Å, so it doesn't simply lie on the face as that was cut.", "The top moves an atom of the slab by 1.58 Å, so it doesn't simply lie on the face as that was cut."]}, "run_times": ["a search for a fragment's poses with the learned potential PET-MAD (70 atoms): 269 s on 16 vCPUs (AMD EPYC).", "a search for a step's saddles with the learned potential PET-MAD (70 atoms): 328 s on 16 vCPUs (AMD EPYC).", "rev-vdW-DF2 search for a saddle and its ends in our DFT code, with the learned potential PET-MAD choosing the steps (70 atoms): 707 s on 16 vCPUs (AMD EPYC).", "rev-vdW-DF2 relaxation of a slab in our DFT code (64 atoms): 22 s on 16 vCPUs (AMD EPYC).", "rev-vdW-DF2 single point on a slab in our DFT code, with a search for lower electronic states, 3 runs (64 to 70 atoms): 13 to 173 s each on 16 vCPUs (AMD EPYC).", "r²SCAN+rVV10 single point on a slab in our DFT code, with a search for lower electronic states, 2 runs (64 to 70 atoms): 57 to 124 s each on 16 vCPUs (AMD EPYC, Intel Xeon).", "optB88-vdW single point on a slab in our DFT code, with a search for lower electronic states, 2 runs (64 to 70 atoms): 25 to 93 s each on 16 vCPUs (AMD EPYC, Intel Xeon).", "RPBE single point on a slab in our DFT code, with a search for lower electronic states, 2 runs (64 to 70 atoms): 15 to 28 s each on 16 vCPUs (AMD EPYC).", "searches for saddles and their ends with a learned potential, and not DFT (70 atoms): 18 s on one shared H100.", "rev-vdW-DF2 force constants of an adsorbate by finite differences in our DFT code (70 atoms): 483 s on 16 vCPUs (Intel Xeon)."]}